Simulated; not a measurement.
{"formula": "SrCa2MgAu4", "space_group": "R-3m", "property": "Bader charges", "method": {"name": "r²SCAN, with Bader's analysis of the density", "program": "our DFT code", "known_error": "In our tests on over 100 crystals, our DFT code's and VASP's mean charges of an element differed by 0.01 e in the median, and by about 0.3 e at most, in perchlorates, where our DFT code's match a calculation with all the electrons."}, "notes": ["A Bader charge is not an oxidation state: in a salt it's usually smaller, and in an alloy it also counts how the atoms share the space.", "Our own script averages the atoms' charges, and gives any maximum of the density on a bond between two like atoms of a non-metal or metalloid to those atoms.", "Electrons between the atoms, as in an electride, count as an atom's unless the density has a maximum there.", "The values leave out spin–orbit coupling."], "structure": {"cell": {"a": 5.043, "c": 25.701}, "sites": [["Sr", "3a", 0, 0, 0], ["Ca", "6c", 0, 0, 0.2413], ["Mg", "3b", 0, 0, 0.5], ["Au", "6c", 0, 0, 0.1264], ["Au", "6c", 0, 0, 0.3927]], "relaxed_in": "r²SCAN", "starting_structure": "a calculated one from the Alexandria database"}, "values": {"mean_charges_e": {"Sr": 1.38, "Ca": 1.39, "Mg": 1.53, "Au": -1.42}, "mean_basin_volumes_Å3": {"Sr": 19.3, "Ca": 13.6, "Mg": 7.1, "Au": 33.8}}, "ground_state": {"method": "r²SCAN", "program": "our DFT code", "energy_above_hull_meV_per_atom": 69, "magnetic_order": "none"}, "run_times": {"this_property": ["Our DFT code, r²SCAN single point with Bader charges (8 atoms, 500 k-points): 21 s on 4 vCPUs (AMD EPYC)."]}}